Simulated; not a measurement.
{"formula": "Rb2UI6", "space_group": "P2_1/c", "property": "electric field gradients and quadrupole couplings", "method": {"name": "r²SCAN+U (U = 1 eV on uranium)", "program": "dft", "known_error": "In our tests on 74 crystals, none a known magnet or with a U, 83 quadrupole couplings lay typically 10% from the measured ones, but small ones can be far off, and in four salts with nearly degenerate d orbitals Fe's Mössbauer splittings were mostly 1.6 to 3 times too large."}, "notes": ["The gradients are for atoms at rest. Vzz is the tensor's principal value of largest size. A coupling is the size of eQVzz/h, for the isotope's tabulated quadrupole moment Q (Stone, IAEA, INDC(NDS)-0833, 2021). A site's number counts its element's sites in the structure's order.", "Spin–orbit coupling is left out, which can move the gradients at and beside U and I. In our tests it moved some heavy elements' by next to nothing, and Bi's in Bi₂Se₃ by over half.", "The gradients are those of the magnetic state, whose order, uneven filling of the orbitals or slight distortion can give a site a gradient or an asymmetry that the structure's symmetry forbids. Where it makes a site's atoms differ, the largest is given. An NQR line leaves out the hyperfine field of that order, which would split it.", "The remaining notes are on the crystal's structure and ground state.", "The ground state's moments on uranium are the spins alone, without the orbital moments that spin–orbit coupling brings. The real moments on uranium, and their order, may be quite different, or they may vanish.", "In our tests on UO₂, CeO₂ and CeF₃, the gap in r²SCAN+U was about 1 to 3 eV too narrow (against the measured gaps in Chen and Kaltsoyannis, J. Phys. Chem. C 126, 11426, 2022; Lukens et al., Chemical Science, 2023; and Itoh et al., Journal of Luminescence, 2009).", "With spin–orbit coupling a gap in r²SCAN+U is usually too narrow, so it needn't be nearer the real one than the gap without.", "r²SCAN+U can choose the wrong magnetic order, or give one to a crystal that really has none."], "caution": "The crystal's structure or ground state is in some doubt; see the notes after the results.", "structure": {"cell": {"a": 8.202, "b": 9.035, "c": 14.119, "beta": 124.45}, "sites": [["Rb", "4e", 0.2775, 0.0859, 0.7474], ["U", "2a", 0, 0, 0], ["I", "4e", 0.1696, 0.0153, 0.2529], ["I", "4e", 0.2209, 0.7119, 0.0392], ["I", "4e", 0.348, 0.1821, 0.0437]], "relaxed_in": "r²SCAN+U (U = 1 eV on uranium)", "starting_structure": "a calculated one from the Alexandria database"}, "values": {"sites": {"Rb": {"Vzz_1e21_V_per_m2": -0.94, "asymmetry": 0.61, "isotope": "87Rb", "quadrupole_coupling_size_MHz": 3.03, "highest_NQR_line_MHz": 1.6}, "U": {"Vzz_1e21_V_per_m2": null}, "I1": {"Vzz_1e21_V_per_m2": 12.8, "asymmetry": 0.26, "Vzz_axis": "towards a neighbouring U", "isotope": "127I", "quadrupole_coupling_size_MHz": 213, "highest_NQR_line_MHz": 63.2}, "I2": {"Vzz_1e21_V_per_m2": 13.8, "asymmetry": 0.46, "Vzz_axis": "towards a neighbouring U", "isotope": "127I", "quadrupole_coupling_size_MHz": 230, "highest_NQR_line_MHz": 66.5}, "I3": {"Vzz_1e21_V_per_m2": 12.4, "asymmetry": 0.28, "Vzz_axis": "towards a neighbouring U", "isotope": "127I", "quadrupole_coupling_size_MHz": 206, "highest_NQR_line_MHz": 60.8}}}, "ground_state": {"method": "r²SCAN+U", "program": "dft", "energy_above_hull_meV_per_atom": 0, "magnetic_order": "antiferromagnetic", "kind_of_order_is_decided_in_this_method": false}, "notes_on_the_results": {"notes": ["In 10²¹ V/m², Vzz comes out as +5.71 (asymmetry 0.15) at U. That isn't given as a value, since the f shell may be partly filled, and this calculation can't be relied on for which of its orbitals are filled.", "By Löwdin's projections, I1's p orbital along the axis of Vzz holds 1.68 electrons, and the two across it 1.84 each on average; I2's p orbital along the axis of Vzz holds 1.70 electrons, and the two across it 1.85 each on average; I3's p orbital along the axis of Vzz holds 1.70 electrons, and the two across it 1.85 each on average. These counts move charge from anions to cations, so they compare only between sites with like neighbours, and to about 0.03 electron. In our tests an imbalance of under 0.2 electron followed the gradient poorly.", "The remaining notes are on the crystal's structure and ground state.", "The magnetic order is undecided, since the lowest states are too close to rank with confidence. The spins lie 8.2 Å or more apart and hardly couple, so they would be paramagnetic at all but the lowest temperatures.", "The gap depends on the order: in r²SCAN+U and on the same k-points, another state, with a net moment of 2.0 μB per formula unit, has a gap that is 0.07 eV narrower.", "The electrons with a U may settle in several states, and this is the lowest that a search found in this cell.", "The ground state's band edges weren't searched for again with spin–orbit coupling, so its gap with that may be too wide."]}, "run_times": {"this_property": ["r²SCAN+U single point with electric field gradients (18 atoms, 54 k-points, spin-polarised): 4.7 min on 16 vCPUs (Intel Xeon).", "r²SCAN+U single point (18 atoms, 54 k-points, spin-polarised): 4.8 min on 16 vCPUs (Intel Xeon).", "Together these used 2.5 vCPU-hours."]}}